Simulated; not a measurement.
{"formula": "Ga2GeO5", "space_group": "Cmcm", "property": "point defect", "of": {"defect": "Ge on Ga's site"}, "method": {"name": "r²SCAN supercell at one k-point, searched from several starting structures in PBEsol, corrected for its size, and set against HSE06's band edges", "program": "VASP 6.6.1, with our DFT code for the band edges and the permittivity, and pydefect 0.10.1 for the correction"}, "notes": ["Charges from +1 to −1 were calculated, in a supercell of 80 atoms whose images lie 9.6 Å apart. There, at one mean-value k-point, away from Γ, VASP relaxed eleven defect structures with PBEsol, and then, with r²SCAN, the best at each charge that the defect held. A relaxation stops, often at its first step in the second functional, once it is predicted to gain under 4 meV more in the first or 8 meV in the second, and that gain is counted. One that runs out of steps may have up to 50 meV left. The size correction (after Kumagai and Oba) uses a static permittivity of 10 to 36 by axis.", "The remaining notes are on the crystal's structure and ground state.", "The gap in r²SCAN is typically 20 to 30% too narrow, by our tests."], "caution": "Some of these results are doubtful; see the notes after them.", "values": {"host_band_gap_eV": 4.55, "stable_charges": [1, 0], "further_charges_may_be_stable": true, "transition_levels": [{"charges": "+1/0", "above_valence_band_eV": null, "below_conduction_band_eV": null}], "formation_energy_with_fermi_level_at_valence_band_top_eV": {"+1": -3.12, "0": null, "-1": 6.11}, "formation_energy_with_fermi_level_in_mid_gap_eV": -0.85, "growth_for_these_energies": {"favours_the_defect": "most", "chemical_potentials_from_elements_at_0_K_eV": {"Ge": 0.0, "Ga": -1.13}, "in_equilibrium_with": ["the phases into which the crystal would decompose, in its place", "elemental Ge", "solid Ga₂O₃ from the Materials Project", "solid GeO₂ from the Materials Project"]}, "opposite_growth": {"chemical_potentials_from_elements_at_0_K_eV": {"Ge": -3.25, "Ga": -3.57}, "in_equilibrium_with": ["the phases into which the crystal would decompose, in its place", "O₂ gas at 1000 K and 1 bar", "solid Ga₂O₃ from the Materials Project", "solid GeO₂ from the Materials Project"], "adds_to_formation_energy_eV": 0.81}, "unpaired_electrons": {"+1": 0, "0": 1}}, "structure": {"cell": {"a": 3.65, "b": 9.767, "c": 9.594}, "sites": [["Ga", "8f", 0, 0.133, 0.0678], ["Ge", "4c", 0, 0.8149, 0.25], ["O", "4c", 0, 0.2566, 0.25], ["O", "8f", 0, 0.0549, 0.6157], ["O", "8f", 0, 0.3112, 0.589]], "relaxed_in": "r²SCAN", "starting_structure": "a calculated one from the Alexandria database"}, "ground_state": {"method": "r²SCAN", "program": "our DFT code", "energy_above_hull_meV_per_atom": 56, "magnetic_order": "none"}, "notes_on_the_results": {"notes": ["Aligned by the mean electrostatic potential, HSE06's valence-band top lies 0.78 eV below r²SCAN's, and its conduction-band bottom 0.33 eV above r²SCAN's, whose gap is 3.44 eV with the supercell's settings. Unless it is said below, a deep level stays put while those edges move, so its depth changes by that edge's shift.", "It isn't known whether the defect can turn negative.", "At a charge of +1, it has 6 O at 1.85 to 2.15 Å, where Ga had 6 O at 1.89 to 2.30 Å. At a charge of 0 the defect has the localised electron. 36% of its orbital is on one Ge, with 36% in all on four O nearby. The Ge's 6 bonds to O, of 1.85 to 2.15 Å, lengthen by between 0.03 and 0.32 Å.", "At a charge of −1 it or the atoms near it can rearrange, but the best such structure that was found misses being stable by 0.25 eV where it comes nearest: it has 4 O at 1.89 to 2.10 Å, where Ga had 6 O at 1.89 to 2.30 Å (of which 2 O are now 2.60 to 3.02 Å away), and lies 0.5 Å off the site.", "These energies put the crystal 56 meV per atom above its competing phases of other formulas, so it is taken as level with them, which narrows the chemical potentials' range or fixes them.", "At a charge of −1 the extra electrons spread widely from each of the search's usual starting structures that settled in PBEsol, whose conduction band lies too low. So four distorted starting structures were relaxed again at a k-point where that band lies 1.17 eV higher. The lowest structure that kept those electrons localised was relaxed in r²SCAN at the usual k-point, and kept them there too.", "These further numbers aren't settled. The distortion that traps the electron costs 1.61 eV, so that its light would peak at 2.82 eV.", "At a charge of 0 the electron is loosely trapped. In our tests such ones came out up to 1.1 eV deeper than in HSE06, so that charge's energy and levels aren't settled.", "These numbers aren't settled, and are only for information. With the Fermi level at the valence-band top, the formation energy came out at 1.31 eV at a charge of 0. A localised carrier's energy is from an orbital of the distorted cell without it, and moves with its band edge from r²SCAN to HSE06. Counted from the valence-band top, the runs put the level (+1/0) at 4.43 eV.", "O₂ is taken as no richer than at 1000 K and 1 bar, and all else is at 0 K. With the Fermi level less than 3.12 eV above the valence-band top its energy is below zero, so it would form until it had pushed the Fermi level back. No growth is in equilibrium with so unstable a crystal. Its own atoms' chemical potentials are on average 0.06 eV higher than those that are used, and one element's may be many times that, which would shift the formation energies, but not the levels.", "Only the nearest neighbours are listed, so longer bonds may be left out. HSE06 often makes so wide a gap too narrow, by a few tenths of an eV or, in the widest, by over 2 eV, so levels may lie further from one edge or both than is given, and one just inside the true gap may be missed. The edges' error also passes into the formation energies of charged states, and of those with a shallow or localised carrier."], "on_the_method": {"known_error": "This sort of defect wasn't checked systematically, but donors' levels deeper than 0.1 eV were 0.4 eV from measured ones on average, and anion vacancies' 0.6 eV; formation energies were 0.5 eV off for Schottky and Frenkel pairs, nearly all in halides, and a like calculation of neutral oxygen vacancies was 0.8 eV off."}}, "run_times": {"this_property": ["Our DFT code, r²SCAN single point (16 atoms, 81 k-points): 7 s on 4 vCPUs (AMD EPYC).", "Our DFT code, HSE06 single point with band energies (16 atoms, 30 k-points, bands at 3 k-points): 43 s on 16 vCPUs (AMD EPYC).", "Our DFT code, r²SCAN single point with band energies (16 atoms, 108 k-points, bands at 4 k-points): 9 s on 4 vCPUs (AMD EPYC).", "Our DFT code, r²SCAN DFPT Γ-point phonons, permittivity and Born charges with their ground state (16 atoms, 81 k-points, further k-points of its own for the field's response): 37 s on 16 vCPUs (AMD EPYC).", "pydefect, finite-size charge corrections, 18 runs: 3 to 5 s each on 4 vCPUs (AMD EPYC), summing to 70 s.", "Its runs, timed or not, include those on the perfect crystal, and any on an element, but not those behind its hull of competing phases."]}}